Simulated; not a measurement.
{"formula": "CaCmV2O6", "space_group": "Pc", "property": "band gap", "method": {"name": "HSE06, without phonons or spin–orbit coupling", "program": "dft", "known_error": "We have no test on such magnets, and in our tests on four magnetic dioxides of actinides HSE06 missed the measured gap by 0.3 eV on average."}, "notes": ["The least direct gap is taken within one spin.", "HSE06's band edges were sought on its k-mesh, at points where the ground state's bands lie at or near their edges, and where its own levels pointed to a narrower gap. So a place that symmetry doesn't fix is usually taken from those bands, and is only rough.", "HSE06 can hold up moments and open a false gap in a compound that is really a metal, as many with one d electron or a mixed valence are.", "HSE06 with spin–orbit coupling isn't set up here for magnets.", "Coordinates of k are in the reciprocal axes of the conventional cell.", "The remaining notes are on the crystal's structure and ground state.", "Nearly all the compounds of Cm from which the hull is built are copies of like elements' compounds, so a missing competing phase is likelier than usual.", "r²SCAN+U can choose the wrong magnetic order, or give one to a crystal that really has none."], "values": {"band_gap_eV": 1.71, "gap_type": "indirect", "valence_top_at": "Γ", "conduction_bottom_at": "zone-boundary point k = (0.5, 0, 0)", "least_direct_gap_eV": 1.86, "least_direct_gap_at": "near k = (0.45, 0.5, −0.45)", "band_gap_with_spin_orbit_eV": null, "sizes_of_the_largest_moments_within_atomic_spheres_μB": {"Cm": 6.43, "V": 1.45}}, "structure": {"cell": {"a": 5.372, "b": 5.501, "c": 9.287, "beta": 124.91}, "sites": [["Ca", "2a", 0, 0.2017, 0], ["Cm", "2a", 0.4742, 0.2998, 0.4988], ["V", "2a", 0.2378, 0.2484, 0.7499], ["V", "2a", 0.7376, 0.247, 0.2485], ["O", "2a", 0.0749, 0.0421, 0.2919], ["O", "2a", 0.4029, 0.4591, 0.2061], ["O", "2a", 0.4883, 0.0434, 0.7058], ["O", "2a", 0.5781, 0.2678, 0.0099], ["O", "2a", 0.8963, 0.2285, 0.4889], ["O", "2a", 0.9916, 0.4603, 0.7937]], "relaxed_in": "r²SCAN+U (U = 1 eV on V)", "starting_structure": "a guess, made by putting other elements into another crystal's structure, with its cell estimated from like compounds, by learned potentials and a fit to DFT's volumes"}, "ground_state": {"method": "r²SCAN+U", "program": "dft", "energy_above_hull_meV_per_atom": 0, "band_gap_eV": 0.51, "band_gap_with_spin_orbit_eV": 0.51, "magnetic_order": "ferrimagnetic"}, "notes_on_the_results": {"notes": ["Both edges belong to the minority spin."]}, "run_times": {"this_property": ["HSE06 single point with band energies (20 atoms, 36 k-points, bands at 11 k-points, spin-polarised): 9.3 min on 16 vCPUs (Intel Xeon)."]}}